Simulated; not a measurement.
{"step": "CH3CC* → CH2CC* + H*", "face": "CsCl-type RuSi(110)", "about": "Part of a network of reactions for the thermal atomic layer deposition of RuSi on itself. The slab was cut from the crystal at rev-vdW-DF2's lattice (a = 2.931 Å), and is 6.3 Å thick, with its lowest 50% of atoms held and Ru and Si outermost. In rev-vdW-DF2 it had the lowest surface energy of 8 endings of 5 low-index faces that aren't polar, each in its smallest cell, at chemical potentials midway between those of the film's equilibria with its two neighbouring solids. In rev-vdW-DF2's tests of this slab with Cl, CO and an adatom, a finer k-mesh than the energies' moved an energy of adsorption by up to 0.03 eV (1.5%), a wider cell (where the site was the same) by 0.02 eV (1.1%), and more held layers by 0.04 eV (2.2%), where the percentages are of those energies' mean size. The film is taken to be this form of the crystal, though it may grow in another, or be amorphous.", "method": "Plane-wave PAW DFT in our DFT code. rev-vdW-DF2 made the structures and vibrations, from starts that learned potentials proposed, and r²SCAN+rVV10, optB88-vdW and RPBE are single points on those structures. optB88-vdW is close kin to rev-vdW-DF2, so their agreement shows little, and RPBE has no dispersion, so it binds large fragments too weakly. A star marks what is adsorbed. Each fragment is alone in its cell on a clean face, where a film that grows is crowded and rough. Energies are electronic, with no zero-point energy unless they say so. The slab is Ru32Si32, with its lowest 32 atoms held, in a cell of 0.97 nm² by 22.5 Å, with a dipole correction. Its k-mesh is 2×2 shifted for structures and 3×3 for energies, which are extrapolated from a Gaussian smearing of 0.2 eV. Each energy had a search for lower electronic states. rev-vdW-DF2's also tested for a magnet, and the other methods have spin only where it found one. Wavenumbers are with the slab held still, so by the reduced mass the stretch of a bond to one of its atoms is too low, by up to about half where that atom is much the lighter. Reactants and products are each at their lowest found, and apart, from runs that aren't among those timed here. Atoms count as bonded within 1.22 times the sum of their covalent radii plus 0.1 Å, and hollows of different stacking aren't told apart.", "search": "The learned potential PET-MAD began 18 scans and 40 guesses with the bonds half made, and refined the lowest, which it also tried at 24 other places. Another learned potential climbed from 32 copies of the lowest tops. DFT tried 1 of the lowest paths, and a lower one may exist. Moves between sites and conformers are taken to be faster than the step. One calculator jumped between all these structures, which is the likely cause of any warning on its trajectory's energy.", "known_errors": ["Against 15 barriers of small molecules on Ru, Rh, Ir and NiAl, derived from measurements (three are those of functionals that match molecular beams, one of them RPBE), the mean absolute error was 0.41 eV (46% of the mean size) in rev-vdW-DF2, 0.50 (55%) in r²SCAN+rVV10, 0.35 (39%) in optB88-vdW and 0.16 (18%) in RPBE. On average rev-vdW-DF2 put the 7 from the gas 0.56 eV (77%) too low, the 5 splittings on the surface 0.29 eV (31%) too low and the 3 recombinations 0.28 eV (22%) too high. In rev-vdW-DF2, 29 differences between them of over 0.2 eV (0.87 on average) were 58% off, and 86% had the right sign. So rev-vdW-DF2 missed our pass mark (0.2 eV and 25%, with differences under 50% off and 85% right in sign). RPBE met it. Trends between faces are barely tested. No measured case had a halogen, a precursor or a large ligand, or was on Mo or a silicide.", "A random 162 steps were searched again on PET-MAD alone, about three times as hard and from another seed. In rev-vdW-DF2 its top was over 0.1 eV lower (about 14% of a typical barrier) in 24, and that much higher in 11. Only 10 of the lower ones were converged saddles that lead to the products, and those were at most 0.5 eV lower.", "As a test of the program alone, VASP made r²SCAN+rVV10 single points on the same structures for 1099 steps of smaller fragments without spin. Its barriers differed from our DFT code's by a mean 0.004 eV (0.6% of their mean size), and by at most 0.03."], "outcome": "The top is a saddle that was converged on DFT's forces, with a negative curvature along its mode. DFT relaxations from its two sides gave the structures before and after it. Those could stop at 0.05 eV/Å, so either may be a shelf and no true minimum.", "top_above_the_reactants_eV": {"rev-vdW-DF2": 1.27, "r²SCAN+rVV10": 1.37, "optB88-vdW": 1.31, "RPBE": 1.43, "range": "0.16 eV, 12% of their mean size (0.10 eV without RPBE)"}, "reaction_energy_eV": {"rev-vdW-DF2": 0.5, "r²SCAN+rVV10": 0.56, "optB88-vdW": 0.47, "RPBE": 0.55, "range": "0.09 eV, 17% of their mean size (0.09 eV without RPBE)", "signs": "agree"}, "rates": {"about": "By transition-state theory, at kT/h over the highest in free energy of the top and the two sides, with no tunnelling, diffusion or count of equivalent paths. Where two fragments meet, a constant is per site, and is to be multiplied by both coverages. The adsorbate's atoms vibrate harmonically on a rigid slab, with imaginary modes and those under 50 cm⁻¹ raised to that, which understates the entropy of what is loosely bound.", "°C": [200, 300, 400], "forward": {"rev-vdW-DF2_zero_point_change_to_the_top_eV": -0.18, "rev-vdW-DF2_prefactor_over_the_top_at_300_°C_per_s": "1.2e+12", "log10_rate_constant_per_s": {"rev-vdW-DF2": [0.4, 2.5, 3.9], "r²SCAN+rVV10": [-0.7, 1.6, 3.2], "optB88-vdW": [0.0, 2.1, 3.6], "RPBE": [-1.3, 1.1, 2.7], "range": [1.7, 1.4, 1.2], "range_without_RPBE": [1.1, 0.9, 0.7]}}, "backward": {"rev-vdW-DF2_zero_point_change_to_the_top_eV": -0.04, "rev-vdW-DF2_prefactor_over_the_top_at_300_°C_per_s": "1.9e+12", "log10_rate_constant_per_s": {"rev-vdW-DF2": [4.4, 5.8, 6.8], "r²SCAN+rVV10": [4.1, 5.5, 6.5], "optB88-vdW": [3.8, 5.3, 6.3], "RPBE": [3.3, 4.9, 6.0], "range": [1.1, 0.9, 0.8], "range_without_RPBE": [0.6, 0.5, 0.5]}}}, "in_rev-vdW-DF2": {"apart": {"CH3CC*": "C to 2 Ru and 1 Si; C to 2 Ru", "CH2CC*": "C to 2 Ru and 1 Si; C to 1 Ru", "H*": "H to 1 Ru"}, "along_the_path": {"before": {"eV_against_the_top_on_the_structures_mesh": -1.27, "parting_C3–H4_Å": 1.1, "bonded": "C to 2 Ru and 1 Si; C to 2 Ru"}, "top": {"eV_against_the_top_on_the_structures_mesh": 0.0, "parting_C3–H4_Å": 1.63, "bonded": "C to 2 Ru and 1 Si; C to 1 Ru; H to 1 Ru"}, "after": {"eV_against_the_top_on_the_structures_mesh": -0.78, "parting_C3–H4_Å": 4.27, "bonded": "C to 2 Ru and 1 Si; C to 1 Ru; H to 1 Ru"}}, "at_the_top": {"bonds_to_the_slab_Å": {"C1–Si(s)": [1.87], "C1–Ru(s)": [2.05, 2.21], "C2–Ru(s)": [2.18], "H4–Ru(s)": [1.95]}, "own_bonds_Å": {"C1–C2": 1.35, "C2–C3": 1.39, "C3–H5": 1.09, "C3–H6": 1.1}, "bader_charge_e": -1.14, "bader_charges_e": {"C1": -0.93, "C2": -0.21, "C3": -0.04, "H4": -0.06, "H5": 0.05, "H6": 0.06}, "work_function_eV": {"clean": 5.14, "with_it": 4.89}, "d_band_centre_of_the_bonded_atoms_when_clean_eV": -1.33, "largest_move_of_a_slab_atom_Å": 0.34, "wavenumbers_cm-1": "1083i 154 205 308 327 445 507 519 583 847 898 999 1021 1091 1416 1562 3003 3092", "structure_Å": "C1 0.00 0.00 1.10; C2 0.67 0.92 1.83; C3 0.27 1.97 2.64; H4 -0.64 2.67 1.48; H5 0.97 2.78 2.87; H6 -0.51 1.79 3.39; Si(s) -1.19 0.86 -0.07; Ru(s) 0.11 -1.67 -0.09; Ru(s) 1.75 0.72 -0.05; Ru(s) -1.67 3.20 -0.08"}}, "run_times": ["a search for a fragment's poses with the learned potential PET-MAD (70 atoms): 474 s on 16 vCPUs (AMD EPYC).", "a search for a step's saddles with the learned potential PET-MAD (70 atoms): 341 s on 16 vCPUs (AMD EPYC).", "rev-vdW-DF2 search for a saddle and its ends in our DFT code, with the learned potential PET-MAD choosing the steps (70 atoms): 302 s on 16 vCPUs (AMD EPYC).", "rev-vdW-DF2 relaxation of a slab in our DFT code (64 atoms): 22 s on 16 vCPUs (AMD EPYC).", "rev-vdW-DF2 single point on a slab in our DFT code, with a search for lower electronic states, 3 runs (64 to 70 atoms): 13 to 266 s each on 16 vCPUs (AMD EPYC).", "r²SCAN+rVV10 single point on a slab in our DFT code, with a search for lower electronic states, 2 runs (64 to 70 atoms): 57 to 118 s each on 16 vCPUs (AMD EPYC).", "optB88-vdW single point on a slab in our DFT code, with a search for lower electronic states, 2 runs (64 to 70 atoms): 25 to 54 s each on 16 vCPUs (AMD EPYC).", "RPBE single point on a slab in our DFT code, with a search for lower electronic states, 2 runs (64 to 70 atoms): 15 to 28 s each on 16 vCPUs (AMD EPYC).", "searches for saddles and their ends with a learned potential, and not DFT (70 atoms): 24 s on one shared H100.", "rev-vdW-DF2 force constants of an adsorbate by finite differences in our DFT code (70 atoms): 292 s on 16 vCPUs (AMD EPYC)."]}